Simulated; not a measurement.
{"formula": "Ba5Pt2O9", "space_group": "P321", "property": "point defect", "of": {"defect": "Y on Ba's site", "site": ["Ba", "2d", "1/3", "2/3", 0.2466]}, "method": {"name": "HSE06 supercell at one k-point, with the atoms held where r²SCAN left them after a search in PBEsol, and corrected for its size", "program": "VASP 6.6.1, with our DFT code for the band gap and the permittivities, and pydefect 0.10.1 for the correction"}, "notes": ["This Y has its usual valence at a charge of +1, so at −1 the last electrons may be trapped on the host's atoms beside it. Only the nearest neighbours are listed, so longer bonds may be left out.", "In such a compound of Pt, HSE06's gap may be too wide as well as too narrow, and the levels' depths err with it.", "The remaining notes are on the crystal's structure and ground state.", "In our tests on compounds of Rh, Ir, Pd, Pt or Au with oxygen or a halogen, the gap in r²SCAN was typically 30 to 50% narrower than HSE06's, which may itself be too wide.", "With spin–orbit coupling a gap in r²SCAN is usually too narrow, so it needn't be nearer the real one than the gap without."], "caution": "The crystal's structure or ground state is in some doubt; see the notes after the results.", "values": {"host_band_gap_eV": 3.67, "stable_charges": [1, -1], "further_charges_may_be_stable": true, "transition_levels": [{"charges": "+1/-1", "above_valence_band_eV": 2.28, "below_conduction_band_eV": 1.39}]}, "structure": {"cell": {"a": 10.188, "c": 8.926}, "sites": [["Ba", "1a", 0, 0, 0], ["Ba", "2d", "1/3", "2/3", 0.2466], ["Ba", "3e", 0.6339, 0, 0], ["Ba", "3f", 0.6697, 0, 0.5], ["Ba", "6g", 0.0313, 0.3347, 0.7361], ["Pt", "2c", 0, 0, 0.3458], ["Pt", "2d", "1/3", "2/3", 0.5912], ["Pt", "2d", "1/3", "2/3", 0.9001], ["O", "3f", 0.1484, 0, 0.5], ["O", "6g", 0.0069, 0.8329, 0.2215], ["O", "6g", 0.1718, 0.6497, 0.7458], ["O", "6g", 0.1754, 0.4897, 0.0251], ["O", "6g", 0.1764, 0.4938, 0.4664]], "relaxed_in": "r²SCAN", "starting_structure": "a calculated one from the Materials Project"}, "ground_state": {"method": "r²SCAN", "program": "our DFT code", "energy_above_hull_meV_per_atom": 0, "magnetic_order": "none"}, "notes_on_the_results": {"notes": ["Charges from +1 to −1 were calculated, in a supercell of 96 atoms whose images lie 10.2 Å apart. There, at one mean-value k-point, away from Γ, VASP relaxed 14 defect structures with PBEsol, and then, with r²SCAN, the best at each charge that the defect held. A relaxation stops, often at its first step in the second functional, once it is predicted to gain under 4 meV more in the first or 8 meV in the second, and that gain is counted. One that runs out of steps may have up to 50 meV left. The size correction (after Kumagai and Oba) uses a static permittivity of 16.1 to 19.2 by axis. Of three sites it is on the one that is lowest at a charge of +1, by 0.49 and 2.76 eV in PBEsol. Its other charges were started only there, and on another site its levels may differ. Of the five sites that Ba has, only three were calculated.", "VASP then ran HSE06 on three of the defect's structures and on the perfect cell, with the atoms held. Those are the states that were stable in r²SCAN or might become so, and the hybrid hasn't tested any other charge. The valence-band top is the perfect cell's highest level, moved by r²SCAN's step from its k-point to the true top, and the gap of 3.7 eV is HSE06's by our DFT code. These values leave out spin–orbit coupling, which narrows the ground state's gap by 0.12 eV.", "As the Fermi level rises through the gap, the defect's charge goes from +1 to −1. (+1/−1) lies 2.28 eV above the valence-band top and 1.39 eV below the conduction-band bottom. It takes more than one electron at once, but there the charge 0 lies 0.02 eV higher, so near that a negative U isn't shown.", "Counting from the valence-band top, the study from r²SCAN's energies, in the same gap, has (+1/0) at 2.34 eV; (0/−1) at 2.36 eV.", "At a charge of +1, it has 6 O at 2.28 Å and 2 Pt at 2.90 to 2.93 Å, where Ba had 6 O at 2.59 to 2.62 Å and 2 Pt at 3.08 Å. At a charge of −1, it has 6 O at 2.06 to 2.45 Å and 2 Pt at 2.94 to 2.98 Å, where Ba had 6 O at 2.59 to 2.62 Å and 2 Pt at 3.08 Å, and one O atom has moved 2.2 Å off its site.", "The remaining notes are on the crystal's structure and ground state.", "The ground state's band edges weren't searched for again with spin–orbit coupling, so its gap with that may be too wide."], "on_the_method": {"known_error": "Twenty donors' levels were 0.13 eV from measured ones on average, but the eight deeper than 0.1 eV were 0.3 off and the worst 1.2."}}, "run_times": {"this_property": ["Our DFT code, r²SCAN single point (48 atoms, 18 k-points): 55 s on 4 vCPUs (AMD EPYC).", "Our DFT code, HSE06 single point with band energies (48 atoms, 18 k-points, bands at 1 k-point): 6.2 min on 32 vCPUs (AMD EPYC).", "Our DFT code, r²SCAN single point with band energies (48 atoms, 36 k-points, bands at 4 k-points): 20 s on 16 vCPUs (AMD EPYC).", "Our DFT code, r²SCAN DFPT Γ-point phonons, permittivity and Born charges with their ground state (48 atoms, 3×3×3 k-mesh, further k-points of its own for the field's response): 7.3 min on 16 vCPUs (AMD EPYC).", "pydefect, finite-size charge corrections, 15 runs: 2 to 3 s each on 4 vCPUs, summing to 39 s.", "Its runs, timed or not, include those on the perfect crystal, and the semilocal search for the defect's structures."]}}